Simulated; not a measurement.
{"material": "amorphous SiO₂/largely crystalline HfO₂ with an oxide layer of 75% Hg and 25% Ta", "family": "dipole layers between amorphous silica and largely crystalline hafnia", "design": {"dopant": "Hg", "codopant": "Ta", "share": 25}, "added_cations_1e14_per_cm2": {"Hg": 5.44, "Ta": 1.81}, "method": "Learned potentials made this structure. NEP89 quenched the two films, and PET-MAD relaxed them, and then, with every mass set to 25 u, melted the middle of the stack at 5000 K, held it at 3200 K for 4.5 ps, cooled it to 1400 K in 9 ps and then to 100 K, and relaxed it. r²SCAN at 500 eV (PAW, Γ point, dipole correction) then relaxed it for up to 12 steps, towards 0.12 eV/Å. Atoms tagged 0 stayed where the potentials put them, and those tagged 2 moved as one body. The undoped stacks' and crystalline oxides' values were calculated beforehand in the DFT code, with the same PAW files. A threshold shift is the vacuum step of a blank, which is the same stack with a layer of HfO₂, less this stack's.", "check_against_measurements": "This method missed its check: for six elements, differences between mean shifts were 0.32 V off, where 0.25 was allowed and predicting no change gives 0.44. That supports a large change's direction, and not its size. The other quantities are unchecked. No measured shift was compared for Hg.", "limits": "There is no silicon channel, gate metal or fixed charge, and the layer was put at the interface by hand. The potentials have no explicit long-range electrostatics. PET-MAD's energies favour large dipoles more than r²SCAN's do, so it probably exaggerates differences between layers. The slab's free faces can set its gap. The melt's height is fixed by an assumed volume for each oxide, which the added thickness mostly repeats.", "note": "This is one small glass. Its step scatters from glass to glass by 0.6 to 1.2 V, depending on the layer, so only the mean of many is a prediction. A state's shares are as the DFT code divides it among the atoms, and another division would give other shares.", "zero_of_the_shifts": "The blank only adds HfO₂ to HfO₂, which should shift nothing, yet its vacuum step lies 0.26 ± 0.05 V from that of the stack with no layer, for an unknown cause. So the zero of these shifts is unsure by about that much, and those from the blank were mostly more negative than the measured ones.", "left_out_of_the_mean_because": "the gap was under 0.2 eV", "r2SCAN": {"vacuum_step_hafnia_less_silica_eV": -0.492, "slab_gap_eV": 0.032, "highest_filled_state_shares": {"Si": 0.0, "O": 0.93, "Hf": 0.04, "Hg": 0.03, "Ta": 0.0}, "lowest_empty_state_shares": {"Si": 0.0, "O": 0.79, "Hf": 0.04, "Hg": 0.17, "Ta": 0.0}, "threshold_shift_V": -1.374, "largest_force_left_eV_per_angstrom": 0.079, "dopants": {"Hg": {"effective_coordination_number": 2.46, "oxygen_bond_angstrom": 2.176, "share_of_its_oxygens_on_Si": 0.27, "share_of_its_oxygens_on_Hf": 0.55}, "Ta": {"effective_coordination_number": 4.56, "oxygen_bond_angstrom": 1.917, "share_of_its_oxygens_on_Si": 0.2, "share_of_its_oxygens_on_Hf": 0.6}}, "Si_O_Si_bridges": 44, "oxygens_on_one_Si": 8, "O_O_bonds": 0}, "structure_from_the_learned_potentials": {"cell_angstrom": [10.5, 10.5, 29.0], "elements": "Si O O O O Si O Si O O O O O O O O Si O O O O Si Si O Si Si Si Si O O O O O O O O O Si O O O Si Si O O O Si O Si Si Si Si O O Si O O O O O O O Si Si O O Si Si O Si O O O O O O O Hf O O O O O O Hf Hf Hf Hf Hf Hf Hf O O Hf Hf Hf Hf Hf Hf Hf Hf Hf Hf O O O O O Hf O O O Hf O O Hf O O O O O O O O O O O O O Hf O O Hf O O O O O Hf O O O O O O Hg O O O Hg O O Hg Ta Hg Ta O Hg Hg O O O O", "tags": "0000011001100101111111111000100010000001101111100111010010010100111111102211121211121211122221211111122122122111212211122212221222112222111221121111111111111111111", "positions_angstrom": [[9.438, 1.567, 7.275], [3.667, 6.087, 7.435], [10.252, 8.343, 5.655], [7.912, 2.169, 7.428], [0.241, 3.894, 8.556], [8.865, 7.948, 13.573], [1.053, 9.89, 12.506], [0.986, 3.529, 7.183], [6.335, 0.138, 7.19], [6.734, 5.719, 11.456], [6.305, 3.121, 11.218], [3.45, 8.221, 8.958], [4.907, 9.695, 5.298], [1.024, 1.625, 11.078], [9.073, 8.654, 8.154], [1.808, 1.586, 13.693], [0.348, 6.866, 11.579], [5.23, 0.516, 11.405], [0.522, 5.413, 10.83], [5.504, 9.571, 13.744], [3.492, 9.288, 12.016], [6.408, 7.076, 10.646], [7.235, 3.357, 14.682], [1.687, 7.357, 12.374], [9.968, 4.872, 9.671], [6.342, 1.71, 7.545], [2.511, 9.424, 8.368], [1.383, 8.343, 5.858], [8.494, 9.212, 12.59], [2.467, 2.821, 7.305], [5.47, 8.047, 7.238], [5.261, 2.635, 6.729], [6.985, 1.747, 14.474], [9.355, 0.16, 6.495], [1.267, 4.969, 6.509], [10.402, 2.577, 6.419], [9.43, 6.233, 8.895], [3.481, 10.419, 5.71], [10.253, 1.352, 8.669], [1.742, 10.27, 9.464], [5.441, 6.601, 9.416], [2.72, 5.62, 6.188], [2.211, 8.839, 12.843], [8.721, 4.194, 10.555], [5.986, 1.701, 9.138], [5.727, 8.239, 11.526], [0.824, 0.993, 12.586], [7.583, 8.795, 5.91], [6.082, 9.27, 6.374], [6.277, 1.569, 10.73], [5.07, 9.58, 12.179], [9.196, 7.718, 9.43], [2.229, 6.995, 5.424], [9.765, 10.284, 10.565], [9.071, 9.065, 6.566], [2.196, 9.582, 5.139], [9.713, 1.081, 12.879], [1.453, 8.596, 7.464], [3.56, 4.339, 5.522], [7.764, 7.784, 10.146], [3.37, 10.364, 7.35], [10.482, 7.922, 10.397], [4.518, 7.212, 8.247], [3.714, 2.834, 6.208], [7.671, 0.93, 11.205], [9.6, 6.825, 12.599], [8.86, 0.098, 11.876], [7.421, 4.254, 11.624], [10.126, 8.271, 14.614], [0.456, 0.638, 9.91], [7.67, 4.006, 13.212], [3.457, 1.497, 5.279], [0.321, 9.945, 21.834], [3.825, 2.171, 22.042], [2.676, 3.579, 16.094], [4.784, 1.255, 16.215], [4.83, 1.19, 19.136], [7.324, 0.699, 23.423], [5.548, 3.875, 20.272], [7.32, 9.945, 21.836], [4.133, 6.514, 18.99], [5.616, 6.553, 16.598], [2.098, 3.467, 20.106], [5.572, 7.106, 23.854], [7.422, 4.72, 19.797], [3.823, 0.697, 23.421], [8.858, 1.898, 18.497], [5.604, 7.922, 18.226], [2.185, 7.316, 18.517], [2.072, 8.536, 22.318], [9.073, 3.289, 22.338], [9.07, 4.663, 23.808], [2.073, 1.849, 23.858], [8.791, 7.504, 18.621], [5.572, 8.536, 22.318], [5.766, 7.599, 14.862], [0.25, 9.978, 19.574], [5.541, 2.349, 17.798], [4.261, 5.086, 16.031], [3.731, 4.747, 19.767], [3.754, 10.082, 19.693], [7.321, 5.956, 23.433], [3.822, 5.956, 23.432], [6.901, 6.485, 19.074], [9.071, 7.105, 23.854], [5.571, 9.91, 23.785], [7.273, 3.299, 18.352], [2.07, 4.663, 23.807], [5.573, 3.288, 22.339], [1.91, 5.97, 19.974], [0.686, 5.566, 17.805], [1.999, 0.657, 19.004], [0.322, 5.955, 23.431], [5.333, 8.815, 20.096], [3.82, 4.696, 21.853], [0.323, 0.699, 23.422], [8.825, 6.276, 16.854], [9.362, 0.846, 20.003], [7.977, 9.678, 15.106], [0.321, 4.697, 21.852], [5.572, 4.664, 23.807], [7.322, 4.698, 21.852], [2.039, 8.81, 20.177], [0.322, 2.174, 22.043], [9.075, 9.908, 23.786], [2.071, 7.105, 23.852], [5.535, 9.13, 16.233], [3.822, 7.419, 22.037], [0.321, 7.419, 22.035], [9.072, 8.535, 22.319], [9.231, 5.837, 19.747], [9.085, 3.407, 20.206], [2.074, 3.288, 22.338], [9.073, 1.848, 23.86], [7.322, 7.419, 22.036], [7.324, 2.174, 22.044], [10.177, 3.35, 17.894], [4.432, 6.241, 14.343], [0.363, 4.612, 19.642], [5.575, 1.848, 23.861], [2.073, 9.91, 23.787], [2.828, 6.528, 16.675], [9.286, 8.631, 20.205], [3.817, 9.944, 21.834], [4.388, 4.009, 17.916], [10.031, 9.752, 16.093], [7.546, 7.209, 14.118], [0.267, 5.116, 14.92], [10.137, 0.49, 17.662], [3.403, 4.451, 12.339], [7.439, 8.717, 17.947], [2.517, 8.882, 14.446], [1.308, 7.136, 15.42], [9.837, 4.807, 16.541], [1.328, 3.498, 14.228], [6.621, 0.22, 15.632], [3.621, 8.873, 18.078], [2.224, 2.178, 17.591], [3.433, 10.422, 15.449], [0.321, 8.312, 18.153], [5.888, 3.906, 15.436], [8.524, 3.626, 15.669], [7.259, 1.062, 17.213]]}, "structure_after_r2SCAN": {"cell_angstrom": [10.5, 10.5, 29.0], "elements": "Si O O O O Si O Si O O O O O O O O Si O O O O Si Si O Si Si Si Si O O O O O O O O O Si O O O Si Si O O O Si O Si Si Si Si O O Si O O O O O O O Si Si O O Si Si O Si O O O O O O O Hf O O O O O O Hf Hf Hf Hf Hf Hf Hf O O Hf Hf Hf Hf Hf Hf Hf Hf Hf Hf O O O O O Hf O O O Hf O O Hf O O O O O O O O O O O O O Hf O O Hf O O O O O Hf O O O O O O Hg O O O Hg O O Hg Ta Hg Ta O Hg Hg O O O O", "tags": "0000011001100101111111111000100010000001101111100111010010010100111111102211121211121211122221211111122122122111212211122212221222112222111221121111111111111111111", "positions_angstrom": [[9.438, 1.567, 7.275], [3.667, 6.087, 7.435], [10.252, 8.343, 5.655], [7.912, 2.169, 7.428], [0.241, 3.894, 8.556], [8.888, 8.021, 13.484], [1.087, 9.928, 12.511], [0.986, 3.529, 7.183], [6.335, 0.138, 7.19], [6.727, 5.764, 11.441], [6.307, 3.179, 11.208], [3.45, 8.221, 8.958], [4.907, 9.695, 5.298], [1.03, 1.654, 11.063], [9.073, 8.654, 8.154], [1.784, 1.658, 13.678], [0.381, 6.896, 11.534], [5.236, 0.581, 11.35], [0.544, 5.428, 10.817], [5.508, 9.655, 13.65], [3.502, 9.328, 11.891], [6.426, 7.113, 10.614], [7.257, 3.448, 14.604], [1.726, 7.389, 12.324], [9.983, 4.881, 9.661], [6.342, 1.71, 7.545], [2.511, 9.424, 8.368], [1.383, 8.343, 5.858], [8.458, 9.264, 12.516], [2.467, 2.821, 7.305], [5.47, 8.047, 7.238], [5.261, 2.635, 6.729], [6.991, 1.856, 14.318], [9.355, 0.16, 6.495], [1.267, 4.969, 6.509], [10.402, 2.577, 6.419], [9.43, 6.233, 8.895], [3.481, 10.419, 5.71], [10.253, 1.352, 8.669], [1.758, 10.282, 9.466], [5.457, 6.606, 9.403], [2.72, 5.62, 6.188], [2.262, 8.879, 12.78], [8.73, 4.217, 10.537], [5.98, 1.752, 9.124], [5.739, 8.289, 11.471], [0.827, 1.026, 12.568], [7.583, 8.795, 5.91], [6.082, 9.27, 6.374], [6.29, 1.634, 10.702], [5.07, 9.641, 12.089], [9.22, 7.724, 9.419], [2.229, 6.995, 5.424], [9.788, 10.296, 10.56], [9.071, 9.065, 6.566], [2.196, 9.582, 5.139], [9.717, 1.102, 12.861], [1.453, 8.596, 7.464], [3.56, 4.339, 5.522], [7.795, 7.8, 10.144], [3.37, 10.364, 7.35], [10.534, 7.942, 10.345], [4.518, 7.212, 8.247], [3.714, 2.834, 6.208], [7.695, 1.004, 11.15], [9.618, 6.884, 12.535], [8.857, 0.152, 11.834], [7.435, 4.309, 11.584], [10.137, 8.402, 14.505], [0.475, 0.652, 9.901], [7.713, 4.114, 13.167], [3.457, 1.497, 5.279], [0.335, 10.205, 21.628], [3.84, 2.431, 21.837], [2.713, 3.756, 15.899], [4.816, 1.374, 16.075], [4.832, 1.427, 18.95], [7.338, 0.959, 23.217], [5.569, 4.117, 20.065], [7.334, 10.204, 21.63], [4.156, 6.769, 18.833], [5.595, 6.705, 16.42], [2.114, 3.706, 19.9], [5.586, 7.365, 23.648], [7.429, 4.944, 19.599], [3.838, 0.957, 23.216], [8.88, 2.139, 18.261], [5.625, 8.117, 18.054], [2.22, 7.55, 18.323], [2.086, 8.796, 22.113], [9.087, 3.549, 22.133], [9.085, 4.923, 23.602], [2.088, 2.109, 23.652], [8.85, 7.672, 18.387], [5.587, 8.795, 22.113], [5.78, 7.729, 14.7], [0.291, 10.215, 19.359], [5.563, 2.569, 17.605], [4.244, 5.212, 15.896], [3.742, 4.982, 19.584], [3.768, 10.332, 19.506], [7.336, 6.215, 23.227], [3.836, 6.216, 23.227], [6.935, 6.708, 18.87], [9.086, 7.364, 23.648], [5.585, 10.17, 23.58], [7.294, 3.521, 18.156], [2.084, 4.923, 23.602], [5.588, 3.547, 22.134], [1.927, 6.206, 19.755], [0.641, 5.821, 17.604], [2.008, 0.882, 18.819], [0.336, 6.215, 23.226], [5.365, 9.068, 19.878], [3.835, 4.955, 21.648], [0.337, 0.959, 23.216], [8.769, 6.424, 16.642], [9.35, 1.056, 19.779], [8.01, 9.82, 15.023], [0.336, 4.957, 21.646], [5.586, 4.924, 23.601], [7.337, 4.957, 21.647], [2.05, 9.048, 19.966], [0.337, 2.434, 21.837], [9.089, 10.168, 23.581], [2.085, 7.365, 23.646], [5.593, 9.244, 16.116], [3.837, 7.679, 21.831], [0.336, 7.678, 21.829], [9.087, 8.794, 22.113], [9.255, 6.065, 19.584], [9.111, 3.627, 19.994], [2.088, 3.548, 22.133], [9.088, 2.107, 23.655], [7.336, 7.678, 21.83], [7.339, 2.433, 21.838], [10.251, 3.557, 17.713], [4.485, 6.313, 14.122], [0.391, 4.84, 19.446], [5.59, 2.108, 23.655], [2.088, 10.17, 23.581], [2.871, 6.691, 16.508], [9.276, 8.87, 19.972], [3.832, 10.204, 21.628], [4.398, 4.221, 17.748], [10.098, 9.998, 15.869], [7.567, 7.304, 14.047], [0.226, 5.244, 14.716], [10.205, 0.762, 17.427], [3.559, 4.766, 12.461], [7.495, 8.948, 17.78], [2.66, 8.894, 14.357], [1.279, 7.239, 15.293], [9.826, 4.976, 16.356], [1.325, 3.618, 14.049], [6.649, 0.371, 15.514], [3.633, 9.12, 17.87], [2.226, 2.359, 17.379], [3.442, 10.486, 15.427], [0.334, 8.569, 17.943], [5.909, 3.993, 15.364], [8.549, 3.675, 15.594], [7.287, 1.262, 17.06]]}, "run_times": ["melt and quench of 2 cells with the learned potential PET-MAD, 64 runs (163 atoms): 2,090 to 4,747 s each on 4 vCPUs (AMD EPYC, Intel Xeon).", "r²SCAN relaxation, 121 runs (163 atoms): 178 to 1,068 s each on 16 vCPUs (AMD EPYC, Intel Xeon).", "HSE06 single point, 3 runs (163 atoms): 569 to 988 s each on 16 vCPUs (AMD EPYC, Intel Xeon)."]}